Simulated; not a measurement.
{"formula": "PtGa5", "space_group": "P2_1/m", "property": "orbital make-up of the electronic states", "method": {"name": "r²SCAN, with Löwdin's projections of the states", "program": "our DFT code", "known_error": "In our tests on 61 crystals, our DFT code and VASP agreed within 0.05 eV on a centre and 1 point on a share nine times in ten, but another choice of orbitals often changes a share by 10 to 60% of itself, and typically moves a centre by 0.1 eV, or by 0.3 for an early metal's d and 0.7 for a metal's p."}, "notes": ["Our DFT code projects the states on free atoms' orbitals, made orthogonal by Löwdin's method, and our own script averages over energy, so counts and shares are approximate.", "A shell's centre is the mean energy of the middle 80% of its filled states, over all its element's atoms, and its marks are the means around their 10% and 90% points. Its count includes its share of the bonds, so a formally empty shell has one too.", "Energies are from the Fermi level, and states are counted down to −12 eV, or −17 for Ga 4s and Ga 4p. A shell may have gaps between its marks, so its centre is a mean and needn't be a level. Weight in a distant band can pull a mark far out, and the centre too.", "Densities of states are of both spins, and are converged to about 5%, except beside narrow peaks and in dips. Those at the Fermi level are averaged over about 0.1 eV, so beside a steep edge they take in its tail.", "The rest of the states lies in shells that aren't named, such as most elements' outer s, or in no orbital, as between the atoms. Most metals' empty p shells aren't projected on, so their neighbours' counts and shares take in part of that weight.", "These states are calculated without spin–orbit coupling, which would split Pt 5d."], "caution": "The crystal's structure or ground state is in some doubt; see the notes after the results.", "structure": {"cell": {"a": 6.386, "b": 15.853, "c": 8.812, "beta": 110.08}, "sites": [["Pt", "4f", 0.1843, 0.0947, 0.1735], ["Pt", "4f", 0.191, 0.0948, 0.6719], ["Ga", "2e", 0.1808, 0.25, 0.2793], ["Ga", "2e", 0.1841, 0.25, 0.5639], ["Ga", "4f", 0.0551, 0.5587, 0.1384], ["Ga", "4f", 0.0557, 0.5593, 0.6379], ["Ga", "4f", 0.1897, 0.6658, 0.4223], ["Ga", "4f", 0.1997, 0.6661, 0.9238], ["Ga", "4f", 0.2837, 0.1706, 0.9472], ["Ga", "4f", 0.4039, 0.0692, 0.4757], ["Ga", "4f", 0.4232, 0.6679, 0.2351], ["Ga", "4f", 0.4288, 0.6678, 0.7261], ["Ga", "4f", 0.4999, 0.0007, 0.1429]], "relaxed_in": "r²SCAN", "starting_structure": "a calculated one from the Materials Project"}, "values": {"filled_shells": {"Pt 5d": {"electrons_per_atom": 8.9, "centre_eV": -4.37, "lower_mark_eV": -6.2, "upper_mark_eV": -2.4}, "Ga 4s": {"electrons_per_atom": 1.1, "centre_eV": -6.31, "lower_mark_eV": -10.2, "upper_mark_eV": -1.7}, "Ga 4p": {"electrons_per_atom": 2.0, "centre_eV": -4.07, "lower_mark_eV": -9.1, "upper_mark_eV": -0.8}}, "states_at_the_fermi_level_per_eV_per_atom": 0.26, "mean_states_per_eV_per_atom_in_ranges_from_the_fermi_level": {"−1.5 to 0 eV": 0.35, "−0.3 to 0 eV": 0.27, "0 to 0.3 eV": 0.24, "0 to 1.5 eV": 0.25}, "shares_at_the_fermi_level_percent": {"Ga 4p": 71, "Ga 4s": 17, "Pt 5d": 8, "the rest": 4}, "states_at_the_fermi_level_per_eV_per_atom_of_its_element": {"Pt 5d": 0.13, "Ga 4s": 0.052, "Ga 4p": 0.22}}, "ground_state": {"method": "r²SCAN", "program": "our DFT code", "energy_above_hull_meV_per_atom": 0, "magnetic_order": "none"}, "notes_on_the_results": {"notes": ["Within 1.5 eV of the Fermi level the density of states, per eV and atom and averaged over about 0.1 eV, is highest (0.43) at −1.25 eV. Within 1.5 eV of the Fermi level it is lowest (0.17) at +0.75 eV.", "The remaining notes are on the crystal's structure and ground state.", "Learned potentials relaxed some other structures of this formula and put them higher, and DFT didn't calculate them, so one may still be lower."]}, "run_times": {"this_property": ["Our DFT code, r²SCAN single point with density of states (48 atoms, 90 k-points, 440-point k-mesh for the density of states): 12 min on 16 vCPUs (AMD EPYC)."]}}